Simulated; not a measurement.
{"formula": "CsGdMnSe3", "space_group": "Cmcm", "property": "altermagnetism and spin splitting", "method": {"name": "r²SCAN+rVV10", "program": "dft", "known_error": "Its classing of a given order agreed with a second analysis for all 137 antiferromagnets in our tests, so it is as sure as the calculated order and structure."}, "notes": ["These values belong to the calculated collinear order, which may well not be the real one, and another order would have others.", "The remaining notes are on the crystal's structure and ground state.", "Without a U, the gap in r²SCAN+rVV10 of a compound with moments on an open d shell can be several times too narrow.", "r²SCAN+rVV10 can choose the wrong magnetic order, or give one to a crystal that really has none."], "caution": "The crystal's structure or ground state is in some doubt; see the notes after the results.", "structure": {"cell": {"a": 4.205, "b": 15.741, "c": 11.109}, "sites": [["Cs", "4c", 0, 0.2605, 0.25], ["Gd", "4a", 0, 0, 0], ["Mn", "4c", 0, 0.5404, 0.25], ["Se", "4c", 0, 0.9473, 0.25], ["Se", "8f", 0, 0.3797, 0.5571]], "relaxed_in": "r²SCAN+rVV10", "starting_structure": "a measured one from the Crystallography Open Database"}, "values": {"is_altermagnet": false, "largest_spin_moment_within_a_sphere_μB": 6.99, "best_other_order_less_best_altermagnet_meV_per_magnetic_atom": -15}, "ground_state": {"method": "r²SCAN+rVV10", "program": "dft", "energy_above_hull_meV_per_atom": 0, "magnetic_order": "antiferromagnetic"}, "notes_on_the_results": {"notes": ["In the calculated order, Mn spins are opposed in all of the Mn–Mn pairs at 4.21 Å and in none at 5.70 Å. In the calculated order, Gd spins are opposed in all of the Gd–Gd pairs at 4.21 Å and in all at 5.55 Å. The real crystal's pattern can be another.", "It isn't an altermagnet, since a translation takes one spin's atoms to the other's, which makes the two spins' bands the same at every k-point. Of the orders that were searched, the best altermagnet lies 15 meV per Gd or Mn atom higher. That compares the best order of each sort on the structure and k-points of the search's rougher runs, and so leaves out what each gains by relaxing.", "The remaining notes are on the crystal's structure and ground state.", "In its magnetic order, a distortion shifts atoms by up to 0.01 Å, which is averaged out in the structure that is given."]}}